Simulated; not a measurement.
{"formula": "MnSb2", "space_group": "Pnnm", "property": "Bader charges", "method": {"name": "r²SCAN, with Bader's analysis of the density", "program": "our DFT code", "known_error": "In our tests on over 100 crystals, our DFT code's and VASP's mean charges of an element differed by 0.01 e in the median, and by about 0.3 e at most, in perchlorates, where our DFT code's match a calculation with all the electrons."}, "notes": ["A Bader charge is not an oxidation state: in a salt it's usually smaller, and in an alloy it also counts how the atoms share the space.", "Our own script averages the atoms' charges, and gives any maximum of the density on a bond between two like atoms of a non-metal or metalloid to those atoms.", "Electrons between the atoms, as in an electride, count as an atom's unless the density has a maximum there.", "The values leave out spin–orbit coupling.", "The remaining notes are on the crystal's structure and ground state.", "r²SCAN can give a metal moments that are too large, or that the real one lacks, and can choose the wrong order.", "r²SCAN's large moments on Mn made several metals' volumes over 5% too large in our tests."], "caution": "The crystal's structure or ground state is in some doubt; see the notes after the results.", "values": {"mean_charges_e": {"Mn": 0.58, "Sb": -0.29}, "mean_basin_volumes_Å3": {"Mn": 13.8, "Sb": 29.6}}, "structure": {"cell": {"a": 5.67, "b": 6.761, "c": 3.805}, "sites": [["Mn", "2a", 0, 0, 0], ["Sb", "4g", 0.1945, 0.3669, 0]], "relaxed_in": "r²SCAN", "starting_structure": "a calculated one, made by putting other elements into a structure from the Materials Project or the Crystallography Open Database and relaxing it with the learned potential PET-OMat"}, "ground_state": {"method": "r²SCAN", "program": "our DFT code", "energy_above_hull_meV_per_atom": 48, "magnetic_order": "antiferromagnetic"}, "notes_on_the_results": {"notes": ["The remaining notes are on the crystal's structure and ground state.", "The crystal's relaxation moved far from the starting structure.", "Another structure of this formula, one built by analogy in space group Pnnm too, with much the same sites, lies 13 meV per atom below the crystal.", "A non-collinear magnetic order, of which none was calculated, is likely to be lower."]}, "run_times": {"this_property": ["Our DFT code, r²SCAN single point with Bader charges (12 atoms, 324 k-points, spin-polarised): 54 s on 16 vCPUs (AMD EPYC)."]}}